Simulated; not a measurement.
{"formula": "Ti3Mn3Ge2Si", "space_group": "P-62m", "property": "Bader charges", "method": {"name": "r²SCAN, with Bader's analysis of the density", "program": "our DFT code", "known_error": "In our tests on over 100 crystals, our DFT code's and VASP's mean charges of an element differed by 0.01 e in the median, and by about 0.3 e at most, in perchlorates, where our DFT code's match a calculation with all the electrons."}, "notes": ["A Bader charge is not an oxidation state: in a salt it's usually smaller, and in an alloy it also counts how the atoms share the space.", "Our own script averages the atoms' charges, and gives any maximum of the density on a bond between two like atoms of a non-metal or metalloid to those atoms.", "Electrons between the atoms, as in an electride, count as an atom's unless the density has a maximum there.", "The remaining notes are on the crystal's structure and ground state.", "r²SCAN can give a metal moments that are too large, or that the real one lacks, and can choose the wrong order.", "r²SCAN's large moments on Mn made several metals' volumes over 5% too large in our tests."], "structure": {"cell": {"a": 6.546, "c": 3.599}, "sites": [["Ti", "3f", 0.41, 0, 0], ["Mn", "3g", 0.7542, 0, 0.5], ["Ge", "2d", "1/3", "2/3", 0.5], ["Si", "1a", 0, 0, 0]], "relaxed_in": "r²SCAN", "starting_structure": "a calculated one from the Open Quantum Materials Database"}, "values": {"mean_charges_e": {"Ti": 1.3, "Mn": 0.15, "Ge": -1.56, "Si": -1.24}, "mean_basin_volumes_Å3": {"Ti": 11.0, "Mn": 13.5, "Ge": 21.2, "Si": 17.8}}, "ground_state": {"method": "r²SCAN", "program": "our DFT code", "energy_above_hull_meV_per_atom": 0, "magnetic_order": "ferrimagnetic"}, "run_times": {"this_property": ["Our DFT code, r²SCAN single point with Bader charges (9 atoms, 896 k-points, spin-polarised): 3.1 min on 4 vCPUs (AMD EPYC)."]}}